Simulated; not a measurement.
{"formula": "MgMnCrS4", "space_group": "C2/c", "property": "magnetic ground state among collinear orders", "method": {"name": "r²SCAN", "program": "dft", "known_error": "On insulators without a U in our tests, it told rightly whether a magnet has a net moment or is an antiferromagnet in 124 of 135, missed measured ordered moments by 0.4 μB on average, and gave an order to 9 of 22 that really have none. Its competing phases and elements may have used one too. Put on one zero, their energies agreed within 0.13 meV per atom in nine of ten, but about one magnetic run in fifty ended in another state."}, "notes": ["The moments are spins alone, and a site's is that within a sphere whose radius is about 0.4 of its atom's shortest bond.", "A label such as S1 counts that element's sites, in the structure's order."], "caution": "Some of these results are doubtful; see the notes after them.", "structure": {"cell": {"a": 9.916, "b": 10.181, "c": 7.207, "beta": 132.79}, "sites": [["Mg", "4e", 0, 0.378, 0.25], ["Mn", "4c", 0.25, 0.25, 0], ["Cr", "4a", 0, 0, 0], ["S", "8f", 0.0087, 0.2366, 0.99], ["S", "8f", 0.224, 0.0123, 0.9604]], "relaxed_in": "r²SCAN", "starting_structure": "a calculated one from the Materials Project"}, "values": {"magnetic_order": "antiferromagnetic", "kind_of_order_is_decided_in_this_method": true, "net_moment_μB_per_formula_unit": 0.0, "site_moments_μB": {"Mn": [3.66, -3.66], "Cr": [2.7, -2.7], "S1": [0.04, -0.04]}, "list_of_orders": [{"order": "parallel spins", "energy_meV_per_magnetic_atom": 0}, {"order": "spins opposed in all of the Mn–Mn pairs at 3.59 Å, none of the Cr–Cr pairs at 3.60 Å and half of the Cr–Mn pairs at 3.63 Å", "energy_meV_per_magnetic_atom": 11.0}, {"order": "the ground state's order (spins opposed in all of the Mn–Mn pairs at 3.59 Å, all of the Cr–Cr pairs at 3.60 Å and half of the Cr–Mn pairs at 3.63 Å)", "energy_meV_per_magnetic_atom": 18.0}, {"order": "Cr opposed to Mn (spins opposed in none of the Mn–Mn pairs at 3.59 Å, none of the Cr–Cr pairs at 3.60 Å and all of the Cr–Mn pairs at 3.63 Å)", "energy_meV_per_magnetic_atom": 31}]}, "ground_state": {"method": "r²SCAN", "program": "dft", "energy_above_hull_meV_per_atom": 46}, "notes_on_the_results": {"notes": ["By their coarse meshes of k-points, the list's energies can be several meV off.", "The crystal's relaxation began in space group Imma with 14 atoms in the primitive cell, and didn't keep that symmetry.", "Spins are opposed in all of the Cr–Mn pairs at 3.55 Å and in all of the Cr–Cr pairs at 3.60 Å.", "This is the lowest state found from 12 collinear starts. The list's distances and energies, per Mn or Cr atom, are from rougher runs with fewer k-points, on the structure relaxed from parallel spins. With the two compared states relaxed and with the full k-points, this state lies 3.7 meV per Mn or Cr atom below parallel spins. The list leaves out further states, from +22 up.", "This order ends lower than in the list, after a relaxation that strains the crystal by up to 4.0% and shifts atoms by up to 0.11 Å.", "Calculated moments can open a gap as narrow as this crystal's in one that is really a metal, as r²SCAN's do in TaSe₂, though a real gap may also be wider."]}}